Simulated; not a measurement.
{"formula": "Mg2ZnO3", "space_group": "P-3m1", "property": "core-level shift in X-ray photoemission", "of": {"line": "Zn 2p", "reference": "zinc, in space group 194"}, "method": {"name": "r²SCAN without spin–orbit coupling, with a core electron taken out of one atom in a supercell of 54 atoms, and the valence electrons relaxed (ΔSCF). Our own script subtracts the reference crystal's result", "program": "VASP 6.6.1, with our DFT code and pydefect 0.10.1 for a charged supercell's images", "known_error": "In our tests on 16 lines of oxides with a gap, 11 shifts were 0.4 to 1.5 eV above the measured ones, by 1.1 on average, and the others, which were Ti's and those of the narrow-gap Bi₂O₂Se, were up to 0.8 below them."}, "notes": ["The hole leaves the supercell charged. The screening part includes a correction of +0.75 eV for its periodic images, with the electrons' permittivity of 3.4 to 3.5 that our DFT code gives in r²SCAN.", "Counted from the valence band's top, as the known error's measurements of such crystals are too, a shift tells as much of that top as of the atom's charge. Counted from the Fermi level, as most spectra are, the line would lie higher by up to that top's real distance from the conduction band. The top is r²SCAN's, whose error differs between kinds of state, so a small shift between two crystals with unlike tops may be the functional's.", "A positive shift is a higher binding energy than the reference's. The initial-state part is from the level's depth in the ground state, and the screening part is positive where the hole is screened less well than in the reference. Satellites, vibrations and surfaces are left out.", "The level's depth is from the crystal's own cell, and the screening part from two runs of the supercell with the same settings, with the hole and without. There the hole's atom is a species of its own, and the others may have softer PAW files.", "The reference was calculated at its measured structure.", "The remaining notes are on the crystal's structure and ground state.", "The gap in r²SCAN is typically 20 to 30% too narrow, by our tests."], "caution": "The crystal's structure or ground state is in some doubt; see the notes after the results.", "structure": {"cell": {"a": 2.991, "c": 7.307}, "sites": [["Mg", "2d", "1/3", "2/3", 0.3341], ["Zn", "1a", 0, 0, 0], ["O", "1b", 0, 0, 0.5], ["O", "2d", "1/3", "2/3", 0.8283]], "relaxed_in": "r²SCAN", "starting_structure": "a calculated one from the Materials Project"}, "values": {"binding_energy_from_the_valence_band_top_eV": 1019.82, "binding_energy_shift_eV": -1.98, "initial_state_part_eV": -4.38, "screening_part_eV": 2.4, "counted_from": "the valence band's top", "reference_counted_from": "the Fermi level"}, "ground_state": {"method": "r²SCAN", "program": "our DFT code", "energy_above_hull_meV_per_atom": 34, "magnetic_order": "none"}, "notes_on_the_results": {"notes": ["The remaining notes are on the crystal's structure and ground state.", "Learned potentials relaxed some other structures of this formula and put them higher, and DFT didn't calculate them, so one may still be lower."]}, "run_times": {"this_property": ["Our DFT code, r²SCAN DFPT permittivity and Born charges with their ground state (6 atoms, 243 k-points, further k-points of its own for the field's response): 11 s on 4 vCPUs (AMD EPYC).", "pydefect, image-charge correction: 2 s on 4 vCPUs (AMD EPYC).", "Its runs, timed or not, include those on its reference."]}}